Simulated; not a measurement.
{"formula": "Ni5ZnAl2", "space_group": "I4/mmm", "property": "plasma frequency and Fermi velocity", "method": {"name": "r²SCAN", "program": "The DFT code and BoltzTraP2 26.3.1", "known_error": "In our tests on 28 metals, its plasma frequencies missed the measured ones by 13% in the median and were mostly too high, most of all in the magnets Fe and FeSn, at 1.7 and 2.6 times the measured."}, "notes": ["BoltzTraP2 interpolated the bands from 525 irreducible k-points. The sums over the Fermi surface are at 300 K, without spin–orbit coupling. The plasma frequency is Drude's, unscreened. All electrons are taken to have one mean free path λ, which isn't calculated. Correlations that make electrons heavier are left out."], "values": {"plasma_frequency_eV": 4.67, "rms_fermi_velocity_1e5_m_per_s": 4.27, "resistivity_times_mean_free_path_1e-16_ohm_m2": 10.1, "lowest_plasma_frequency_eV": 3.38, "highest_plasma_frequency_eV": 5.2, "resistivity_times_mean_free_path_along_best_axis_1e-16_ohm_m2": 8.07, "resistivity_times_mean_free_path_along_worst_axis_1e-16_ohm_m2": 20.1}, "structure": {"cell": {"a": 4.089, "c": 10.834}, "sites": [["Ni", "2a", 0, 0, 0], ["Ni", "8g", 0, 0.5, 0.1248], ["Zn", "2b", 0, 0, 0.5], ["Al", "4e", 0, 0, 0.2453]], "relaxed_in": "r²SCAN", "starting_structure": "a calculated one from the Alexandria database"}, "ground_state": {"method": "r²SCAN", "program": "dft", "energy_above_hull_meV_per_atom": 54, "magnetic_order": "none"}, "notes_on_the_results": {"notes": ["The plasma frequency is 5.20 eV in the ab plane and 3.38 along c, with a root mean square of 4.67. On their own k-mesh, these sums have 0.52 states per eV and atom at the Fermi level.", "The resistivity times λ is 8.07 × 10⁻¹⁶ Ω m² in the ab plane and 20.1 along c, with a harmonic mean of 10.1."]}, "run_times": {"this_property": ["r²SCAN single point with band energies, 2 runs (8 atoms, 512 k-points): 21 s (bands at 89 k-points) and 25 s (bands at 210 k-points) on 4 vCPUs (Intel Xeon).", "r²SCAN single point with band energies, 3 runs (8 atoms, 512 k-points): from 6 s to 16 s (both of those: bands at 320 k-points) on 16 vCPUs, summing to 30 s.", "BoltzTraP2, band interpolation and Boltzmann transport, 3 runs (8 atoms, 6 bands): from 6 s (89 irreducible k-points) to 8 s (525 irreducible k-points) on 4 vCPUs (Intel Xeon), summing to 20 s.", "Together these used 12 vCPU-minutes."]}}